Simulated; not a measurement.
{"formula": "HgSb4S8", "space_group": "C2/c", "property": "relaxed structure and ground state", "method": {"name": "PBE0", "program": "dft", "in_general": "The crystal is relaxed with density functional theory in a plane-wave PAW code, using PBE0, a hybrid functional with a quarter of exact exchange, with spin. DFT starts from a learned potential's guess (PET-MAD or PET-OMat) where that lies near the starting structure, and from the starting structure too where the guess goes far. A few collinear magnetic orders are tried wherever a moment survives, and the relaxation keeps the starting symmetry unless such an order lowers it. All this is at 0 K, for perfectly ordered crystals, without zero-point energy, spin–orbit coupling, a Hubbard U or long-range dispersion forces. Here r²SCAN relaxes each crystal first and searches its magnetic orders. PBE0 then relaxes it again on a coarser k-mesh, and its energy is corrected to the usual mesh by the change that r²SCAN shows between the two. In HSE06, where we tested it, that leaves an error of about 2 meV per atom in an insulator, and up to 20 in a metal. Where both functionals give a crystal no moments and a gap of over 0.15 eV, and r²SCAN shows that the coarser mesh displaces its structure, that is corrected in the same way.", "caveats": ["Here k is in the reciprocal axes of the conventional cell. PBE0 is meant for wide gaps. In our tests, those that it put under 5 eV were 0.5 eV too wide on average, though ZnO's and AgCl's were a little too narrow."]}, "values": {"volume_Å3_per_atom": 26.44, "density_g_per_cm3": 4.56, "formation_energy_eV_per_atom": -0.25, "band_gap_eV": 2.91, "least_direct_gap_eV": 3.2, "magnetic_order": "none"}, "structure": {"cell": {"a": 22.231, "b": 4.189, "c": 30.355, "beta": 103.35}, "sites": [["Hg", "4a", 0, 0, 0], ["Hg", "4e", 0, 0.5052, 0.25], ["Sb", "8f", 0.0697, 0.1154, 0.8684], ["Sb", "8f", 0.0708, 0.3857, 0.1179], ["Sb", "8f", 0.2165, 0.4087, 0.0434], ["Sb", "8f", 0.2173, 0.1473, 0.792], ["S", "8f", 0.0381, 0.0199, 0.6707], ["S", "8f", 0.0367, 0.4815, 0.4214], ["S", "8f", 0.09, -0.0075, 0.5584], ["S", "8f", 0.0885, 0.4992, 0.3095], ["S", "8f", 0.1845, 0.4524, 0.2297], ["S", "8f", 0.1852, 0.0241, 0.9797], ["S", "8f", 0.2233, 0.0274, 0.6485], ["S", "8f", 0.2234, 0.481, 0.8986]], "relaxed_in": "PBE0", "starting_structure": "a measured one from the Crystallography Open Database", "before_relaxation": {"space_group": "C2/c", "cell": {"a": 21.426, "b": 3.995, "c": 30.154, "beta": 104.26}, "sites": [["Hg", "4a", 0, 0, 0], ["Hg", "4e", 0, 0.4966, 0.25], ["Sb", "8f", 0.0747, 0.062, 0.8695], ["Sb", "8f", 0.0751, 0.4411, 0.1194], ["Sb", "8f", 0.2133, 0.435, 0.0423], ["Sb", "8f", 0.2137, 0.1015, 0.7917], ["S", "8f", 0.0394, 0.0128, 0.6727], ["S", "8f", 0.0387, 0.4879, 0.4226], ["S", "8f", 0.0936, 0.0013, 0.5595], ["S", "8f", 0.0937, 0.4915, 0.3101], ["S", "8f", 0.1814, 0.4673, 0.2278], ["S", "8f", 0.1817, 0.0138, 0.978], ["S", "8f", 0.2224, 0.0226, 0.6487], ["S", "8f", 0.2219, 0.4866, 0.8986]]}}, "measured": ["Measured at an unlisted temperature: a = 21.426 Å, b = 3.995 Å, c = 30.154 Å and β = 104.26° (Borisov et al., Crystallography Reports 55, 224, 2010; COD 9017849). The relaxed volume is 9.9% larger. In the measured cell, the relaxed fractional coordinates put every atom within 0.24 Å of its measured place."], "notes_on_the_results": {"notes": ["Relaxed HgSb₄S₈: space group C2/c, 52 atoms in the primitive cell, 26.44 Å³ per atom, 4.56 g/cm³", "Neighbours: Hg1 and Hg2 have 2 S at 2.34 to 2.35 Å (179 to 180° apart) [more S from 3.37 Å]. Sb1, Sb2, Sb3 and Sb4 have 5 S (3 at 2.45 to 2.55 and 2 at 3.13 to 3.26 Å) [SbS₃ trigonal pyramid; more S from 3.37 Å]. S1, S2, S5 and S6 have 3 Sb (2 at 2.45 to 2.55 and 1 at 3.13 to 3.20 Å, the nearest two 92 to 101° apart). S3 and S4 have 1 Hg at 2.34 to 2.35 Å and 2 Sb (1 at 2.51 to 2.52 and 1 at 3.22 to 3.25 Å). S7 and S8 have 1 S at 2.07 Å and 2 Sb (1 at 2.54 and 1 at 3.21 to 3.26 Å). The shortest Sb–Sb distance is 3.57 Å and Hg–Sb 3.91 Å.", "The strongest bonds, judged by their lengths, form layers, and the shortest contact between those is Sb–S at 3.37 Å.", "DFT ends in this structure both from the starting structure and from a learned potential's guess. Those two relaxations were in r²SCAN, from whose result PBE0 went on.", "Formation energy: −0.250 eV per atom, from bcc Hg (space group Im-3m; PBE0 puts this form 18 meV per atom lower than α-Hg), rhombohedral Sb (space group R-3m) and orthorhombic S₈ (space group Fddd).", "Magnetism: no moments.", "r²SCAN had relaxed the crystal to 25.41 Å³ per atom.", "Band gap (PBE0): 2.91 eV, indirect, from a point near k = (0, 0.24, 0) to a point near k = (0.49, 0, −0.51). The least direct gap is 3.20 eV, at a point near k = (0.46, 0.24, 0.17). On this structure r²SCAN's gap is 1.75 eV, and its least direct gap is 2.02 eV. Here k is in the reciprocal axes of the conventional cell. PBE0 is meant for wide gaps. In our tests, those that it put under 5 eV were 0.5 eV too wide on average, though ZnO's and AgCl's were a little too narrow."]}, "run_times": {"this_calculation": ["The learned potential PET-MAD, first guess at the structure, which DFT may not use (52 atoms): 16 s on 4 vCPUs (Intel Xeon).", "r²SCAN single point, 4 runs (52 atoms): from 11 s (12 k-points) to 30 s (40 k-points) on 16 vCPUs, summing to 89 s.", "r²SCAN relaxation, 4 runs (52 atoms): from 36 s (12 k-points, 7 steps) to 71 s (12 k-points, 14 steps) on 16 vCPUs, summing to 3.7 min.", "PBE0 relaxation (52 atoms, 12 k-points, 9 steps): 7.2 min on 32 vCPUs (AMD EPYC).", "r²SCAN single point with band energies, 4 runs (52 atoms, 12 k-points): from 29 s (bands at 15 k-points) to 66 s (bands at 60 k-points) on 16 vCPUs, summing to 3.4 min.", "PBE0 single point with band energies (52 atoms, 12 k-points, bands at 3 k-points): 3.9 min on 32 vCPUs (Intel Xeon).", "Together these used 8.2 vCPU-hours."]}}